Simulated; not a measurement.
{"formula": "TlLaGeSe4", "space_group": "Pbca", "property": "point defect", "of": {"defect": "V on Ge's site"}, "method": {"name": "r²SCAN+rVV10 supercell at one k-point, searched from several starting structures in PBEsol, corrected for its size, and set against HSE06's band edges", "program": "VASP 6.6.1, with our DFT code for the band edges and the permittivity, and pydefect 0.10.1 for the correction", "known_error": "Twenty-nine levels of Ti to Cu, nearly all in tetrahedral semiconductors, were 0.2 eV from measured ones on average, but both in gaps of over 3.5 eV were 0.8 too high; formation energies were 0.5 eV off for Schottky and Frenkel pairs, nearly all in halides, and a like calculation of neutral oxygen vacancies was 0.8 eV off."}, "notes": ["Charges from +1 to −1 were calculated, in a supercell of 112 atoms whose images lie 13.6 Å apart. There, at one mean-value k-point, away from Γ, VASP relaxed 15 defect structures with PBEsol, and then, with r²SCAN+rVV10, the best at each charge that the defect held. A relaxation stops, often at its first step in the second functional, once it is predicted to gain under 4 meV more in the first or 8 meV in the second, and that gain is counted. One that runs out of steps may have up to 50 meV left. The size correction (after Kumagai and Oba) uses a static permittivity taken as 14.4 to 19.1 by axis. In our DFT code's perturbation theory with r²SCAN a polar vibration is too near zero in frequency to fix the permittivity, and that vibration is taken as real and very soft.", "Where V has a partly filled d or f shell, its levels are less sure, since r²SCAN misplaces such a shell.", "Only the nearest neighbours are listed, so longer bonds may be left out.", "The remaining notes are on the crystal's structure and ground state.", "The gap in r²SCAN+rVV10 is typically 20 to 30% too narrow, by our tests.", "With spin–orbit coupling a gap in r²SCAN+rVV10 is usually too narrow, so it needn't be nearer the real one than the gap without."], "caution": "The crystal's structure or ground state is in some doubt; see the notes after the results.", "structure": {"cell": {"a": 7.132, "b": 19.116, "c": 11.54}, "sites": [["Tl", "8c", 0.1695, 0.1969, 0.2476], ["La", "8c", 0.2277, 0.0664, 0.8935], ["Ge", "8c", 0.2158, 0.1134, 0.5564], ["Se", "8c", 0.0331, 0.685, 0.0015], ["Se", "8c", 0.0726, 0.5844, 0.4069], ["Se", "8c", 0.0932, 0.6605, 0.7031], ["Se", "8c", 0.1232, 0.0047, 0.6411]], "relaxed_in": "r²SCAN+rVV10", "starting_structure": "a measured one from the Crystallography Open Database"}, "values": {"host_band_gap_eV": 1.99, "stable_charges": [1, 0, -1], "transition_levels": [{"charges": "+1/0", "above_valence_band_eV": 0.88, "below_conduction_band_eV": 1.11}, {"charges": "0/-1", "above_valence_band_eV": 1.17, "below_conduction_band_eV": 0.82}], "formation_energy_with_fermi_level_at_valence_band_top_eV": {"+1": -0.22, "0": 0.66, "-1": 1.83}, "formation_energy_with_fermi_level_in_mid_gap_eV": 0.66, "growth_for_these_energies": {"favours_the_defect": "most", "chemical_potentials_from_elements_at_0_K_eV": {"V": -1.91, "Ge": -0.47}, "in_equilibrium_with": ["solid La₁₀Se₁₉ from the Materials Project", "solid V₃Se₄ from the Materials Project", "solid Tl₄GeSe₄ from the Materials Project", "solid Tl₃VSe₄ from the Materials Project"]}, "unpaired_electrons": {"+1": 0, "0": 1, "-1": 2}, "capture_of_a_carrier": {"charge_before": 1, "captures": "electron", "zero_phonon_line_eV": 1.11, "relaxation_energy_eV": 0.31, "mean_phonon_energy_meV": 22, "huang_rhys_factor": 14.0, "classical_barrier_to_nonradiative_capture_eV": 0.52, "emission_peak_if_radiative_eV": 0.8, "emission_width_at_300_K_eV": 0.31}}, "ground_state": {"method": "r²SCAN+rVV10", "program": "our DFT code", "energy_above_hull_meV_per_atom": 0, "magnetic_order": "none"}, "notes_on_the_results": {"notes": ["Aligned by the mean electrostatic potential, HSE06's valence-band top lies 0.20 eV below r²SCAN+rVV10's, and its conduction-band bottom 0.18 eV above r²SCAN+rVV10's, whose gap is 1.61 eV with the supercell's settings. These values leave out spin–orbit coupling, which narrows the ground state's gap by 0.13 eV. Unless it is said below, a deep level stays put while those edges move, so its depth changes by that edge's shift.", "At a charge of +1, it has 4 Se at 2.26 to 2.30 Å, where Ge had 4 Se at 2.34 to 2.39 Å. At a charge of 0, with one unpaired electron and 86% of the atoms' spin on one V, it has 4 Se at 2.31 to 2.36 Å, where Ge had 4 Se at 2.34 to 2.39 Å. At a charge of −1, with two unpaired electrons and 92% of the atoms' spin on one V, it has 4 Se at 2.39 to 2.44 Å, where Ge had 4 Se at 2.34 to 2.39 Å.", "At a charge of +1 the defect can capture an electron from the conduction-band bottom, which frees 1.11 eV. The atoms then move, by 3.5 amu^½ Å in mass-weighted distance, and give 0.31 eV to phonons, so the emission peaks at 0.80 eV. Of that relaxation, 0.10 eV is the correction for the cell's size, mostly for the ions' polarisation beyond it. The motion and its forces are only those within the cell. By the forces that set off that motion, the phonons' mean energy is 22 meV, and so the Huang–Rhys factor is 14. That makes the band 0.20 eV wide at half its height in the cold, and 0.31 eV at 300 K. The two states' parabolas cross 0.52 eV up, which is the classical barrier to capture without light. Any error in HSE06's gap passes into these energies. Stiff modes rule the phonons' mean energy, so the Huang–Rhys factor is a lower bound. This isn't the light of a transition within V's own d or f shells, which wasn't calculated. In our tests in GaN, this method's emission peaks were 0.15 to 0.9 eV too low.", "With the Fermi level less than 0.22 eV above the valence-band top, or less than 0.16 eV below the conduction-band bottom, its energy is below zero, so it would form until it had pushed the Fermi level back.", "The remaining notes are on the crystal's structure and ground state.", "The ground state's band edges weren't searched for again with spin–orbit coupling, so its gap with that may be too wide."]}, "run_times": {"this_property": ["Our DFT code, r²SCAN single point (56 atoms, 6 k-points): 1.7 min on 4 vCPUs (Intel Xeon).", "Our DFT code, r²SCAN single point (56 atoms, 30 k-points): 59 s on 16 vCPUs (Intel Xeon).", "Our DFT code, r²SCAN single point with band energies, 5 runs (56 atoms): from 33 s (6 k-points, bands at 23 k-points) to 1.8 min (6 k-points, bands at 42 k-points) on 16 vCPUs, summing to 4.8 min.", "Our DFT code, HSE06 single point with band energies (56 atoms, 4 k-points, bands at 3 k-points): 17 min on 32 vCPUs (Intel Xeon).", "Our DFT code, r²SCAN DFPT Γ-point phonons, permittivity and Born charges with their ground state (56 atoms, 12 k-points, further k-points of its own for the field's response): 16 min on 16 vCPUs (Intel Xeon).", "pydefect, finite-size charge corrections, 14 runs: 2 to 4 s each on 4 vCPUs, summing to 35 s.", "Its runs, timed or not, include those on the perfect crystal, and any on an element, but not those behind its hull of competing phases."]}}